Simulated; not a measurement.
{"formula": "Ba3Ta5O15", "space_group": "P4/mbm", "property": "band gap", "method": {"name": "HSE06, without phonons or spin–orbit coupling", "program": "dft", "known_error": "In our tests HSE06 closed several narrow gaps, of up to 0.3 eV, and an optical one of 0.75 eV. A zero can also be false where the real crystal has a lower symmetry."}, "notes": ["The calculation keeps the crystal's symmetry, so it could miss a gap that needs orbitals or charges to order, or atoms to pair."], "caution": "The crystal's structure or ground state is in some doubt; see the notes after the results.", "structure": {"cell": {"a": 12.637, "c": 3.982}, "sites": [["Ba", "2a", 0, 0, 0], ["Ba", "4g", 0.1693, 0.6693, 0], ["Ta", "2c", 0, 0.5, 0.5], ["Ta", "8j", 0.0766, 0.2131, 0.5], ["O", "2d", 0, 0.5, 0], ["O", "4h", 0.2813, 0.7813, 0.5], ["O", "8i", 0.0779, 0.2084, 0], ["O", "8j", 0.0067, 0.6563, 0.5], ["O", "8j", 0.0683, 0.8595, 0.5]], "relaxed_in": "r²SCAN", "starting_structure": "a calculated one from the Materials Project"}, "values": {"band_gap_eV": 0.0, "band_gap_with_spin_orbit_eV": null}, "ground_state": {"method": "r²SCAN", "program": "dft", "energy_above_hull_meV_per_atom": 0, "band_gap_eV": 0.0, "band_gap_with_spin_orbit_eV": 0.0, "magnetic_order": "none"}, "notes_on_the_results": {"notes": ["HSE06 with spin–orbit coupling gave no result.", "The remaining notes are on the crystal's structure and ground state.", "The ground state's Fermi level lies about 0.5 eV above a gap of about 3.0 eV, with 2 electrons between them for every 46 atoms. A functional without exact exchange, or a high symmetry, can spread out a carrier that the real crystal traps."]}, "run_times": {"this_property": ["HSE06 single point with band energies (46 atoms, 32 k-points, bands at 3 k-points): 5.7 min on 32 vCPUs (AMD EPYC).", "HSE06 single point (46 atoms, 32 k-points): 4.3 min on 32 vCPUs (AMD EPYC).", "r²SCAN+SOC single point with band energies (46 atoms, 40 k-points, with a search for the band edges over many further k-points): 72 s on 16 vCPUs (AMD EPYC).", "HSE06+SOC single point, unfinished (46 atoms, 32 k-points): 10 h on 32 vCPUs (AMD EPYC).", "Together these used 326 vCPU-hours."]}}